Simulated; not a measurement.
{"formula": "Ba2O(SO4)", "space_group": "C2/m", "property": "relaxed structure and formation energy", "method": {"name": "r²SCAN", "program": "dft", "known_error": "On oxides and halides in our tests, it missed measured formation enthalpies by 0.07 eV per atom and volumes by 1% on average. Its competing phases and elements may have used any of our builds. Put on one zero, their energies agreed within 0.13 meV per atom in nine of ten, but about one magnetic run in fifty ended in another state."}, "notes": ["A learned potential took the relaxation's first steps, and DFT finished it. No distortion of lower symmetry was looked for, except any that an order of spins or orbitals brings, so the crystal may be unstable against one.", "The hull is built from a list of measured and predicted phases of these elements, in the same method. Most of those were relaxed by a learned potential and then loosely by DFT, which in a few left the potential's cell as it was.", "A label such as Ba1 counts that element's sites, in the structure's order.", "The formation energy is relative to bcc Ba, orthorhombic S₈ and O₂ molecules.", "Our list of phases has no other structure of this formula, so none was compared.", "The gap in r²SCAN is typically 20 to 30% too narrow, by our tests."], "values": {"formation_energy_eV_per_atom": -2.501, "energy_above_hull_meV_per_atom": 28, "cohesive_energy_eV_per_atom": 5.16, "band_gap_eV": 4.0, "gap_is_direct": false, "least_direct_gap_eV": 4.03, "density_g_per_cm3": 4.54, "volume_Å3_per_atom": 17.67, "magnetic_order": "none", "dimensions_of_bonding": 3, "is_polar": false, "nearest_neighbours_Å": {"S–O": 1.47, "Ba–O": 2.42}, "neighbours": {"Ba1": "7 O (2 at 2.42 and 5 at 2.73 to 3.17 Å, the nearest two 74° apart) [2 more O at 3.59 Å]", "Ba2": "9 O (2 at 2.46 and 7 at 2.83 to 3.25 Å, the nearest two 73° apart) [1 more O at 3.88 Å]", "S": "4 O (1 at 1.47, 1 at 1.48 and 2 at 1.49 Å)", "O1": "4 Ba (2 at 2.42 and 2 at 2.46 Å)", "O2": "1 S at 1.48 Å and 3 Ba (1 at 2.73 and 2 at 3.25 Å)", "O3 and O4": "1 S at 1.47 to 1.49 Å and 3 Ba at 2.83 to 3.17 Å"}, "shortest_distances_of_other_pairs_Å": {"Ba–S": 3.57, "Ba–Ba": 3.73}, "lowest_mixture_of_other_formulas": [{"formula": "BaSO4", "space_group": "Pnma", "share_of_atoms": 0.75, "formation_energy_eV_per_atom": -2.453, "structure_is_from": "the Materials Project"}, {"formula": "BaO", "space_group": "Fm-3m", "share_of_atoms": 0.25, "formation_energy_eV_per_atom": -2.759, "structure_is_from": "the Materials Project"}], "energy_above_that_mixture_meV_per_atom": 28}, "structure": {"cell": {"a": 14.367, "b": 5.845, "c": 7.504, "beta": 116.17}, "sites": [["Ba", "4i", 0.0224, 0, 0.2736], ["Ba", "4i", 0.3473, 0, 0.8906], ["S", "4i", 0.3315, 0, 0.3525], ["O", "4g", 0, 0.2479, 0], ["O", "4i", 0.221, 0, 0.3153], ["O", "4i", 0.3995, 0, 0.5679], ["O", "8j", 0.1489, 0.2918, 0.7412]], "relaxed_in": "r²SCAN", "before_relaxation": {"source": "a calculated one from the Open Quantum Materials Database", "space_group": "C2/m", "cell": {"a": 14.173, "b": 5.814, "c": 7.351, "beta": 116.59}, "sites": [["Ba", "4i", 0.0231, 0, 0.2813], ["Ba", "4i", 0.3443, 0, 0.8854], ["S", "4i", 0.3351, 0, 0.3609], ["O", "4g", 0, 0.247, 0], ["O", "4i", 0.2261, 0, 0.3424], ["O", "4i", 0.4123, 0, 0.5783], ["O", "8j", 0.1507, 0.2897, 0.7427]]}}, "notes_on_the_results": {"notes": ["Through its 7 O, Ba1 shares faces with 2 Ba, edges with 4 Ba, and corners with 2 Ba and 5 S. Through its 9 O, Ba2 shares faces with 2 Ba, edges with 6 Ba and 3 S, and corners with 2 Ba and 1 S. Through its 4 O, S shares edges with 3 Ba, and corners with 6 Ba.", "The relaxed crystal is itself among the listed phases, one from OQMD.", "No moments survive from a start with parallel spins.", "The band gap is indirect, from the zone-boundary point k = (1, 0, −0.5) to Γ. The least direct gap lies at Γ. Here k is in the reciprocal axes of the conventional cell."]}, "run_times": {"relaxation_and_ground_state": ["The learned potential PET-MAD, first guess at the structure, which DFT may not use (16 atoms): 16 s on 4 vCPUs (AMD EPYC).", "r²SCAN single point (16 atoms, 36 k-points, spin-polarised): 16 s on 4 vCPUs (AMD EPYC).", "r²SCAN single point (16 atoms, 135 k-points): 8 s on 16 vCPUs (AMD EPYC).", "r²SCAN relaxation (16 atoms, 36 k-points, 6 steps): 10 s on 16 vCPUs (AMD EPYC).", "r²SCAN single point with band energies (16 atoms, 36 k-points, bands at 89 k-points): 7 s on 16 vCPUs (AMD EPYC).", "r²SCAN single point with band energies (16 atoms, 36 k-points, bands at 21 k-points): 15 s on 4 vCPUs (AMD EPYC).", "Together these used 9.8 vCPU-minutes."]}}